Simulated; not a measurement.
{"step": "CHNC* → CH* + CN*", "face": "Ru(10-11)", "about": "Part of a network of reactions for the thermal atomic layer deposition of Ru on itself. The slab was cut from the crystal at rev-vdW-DF2's lattice (a = 2.711, c = 4.276 Å), and is 6.5 Å thick, with its lowest 50% of atoms held. In rev-vdW-DF2 its surface energy is 10% above that of the lowest face that was tried, (0001). In rev-vdW-DF2's tests of this slab with Cl, CO and an adatom, a finer k-mesh than the energies' moved an energy of adsorption by up to 0.02 eV (1.0%), a wider cell (where the site was the same) by 0.008 eV (0.4%), and more held layers by 0.09 eV (4.8%), where the percentages are of those energies' mean size.", "method": "Plane-wave PAW DFT in our DFT code. rev-vdW-DF2 made the structures and vibrations, from starts that learned potentials proposed, and r²SCAN+rVV10, optB88-vdW and RPBE are single points on those structures. optB88-vdW is close kin to rev-vdW-DF2, so their agreement shows little, and RPBE has no dispersion, so it binds large fragments too weakly. A star marks what is adsorbed. Each fragment is alone in its cell on a clean face, where a film that grows is crowded and rough. Energies are electronic, with no zero-point energy unless they say so. The slab is Ru56, with its lowest 28 atoms held, in a cell of 0.93 nm² by 22.5 Å, with a dipole correction. Its k-mesh is 2×2 shifted for structures and 3×3 for energies, which are extrapolated from a Gaussian smearing of 0.2 eV. Each energy had a search for lower electronic states. rev-vdW-DF2's also tested for a magnet, and the other methods have spin only where it found one. Wavenumbers are with the slab held still, so by the reduced mass the stretch of a bond to one of its atoms is too low, by up to about half where that atom is much the lighter. Reactants and products are each at their lowest found, and apart, from runs that aren't among those timed here. Atoms count as bonded within 1.22 times the sum of their covalent radii plus 0.1 Å, and hollows of different stacking aren't told apart.", "search": "The learned potential PET-MAD began 18 scans and 40 guesses with the bonds half made, and refined the lowest, which it also tried at 24 other places. Another learned potential climbed from 32 copies of the lowest tops. DFT tried 3 of the lowest paths, and a lower one may exist. Moves between sites and conformers are taken to be faster than the step. One calculator jumped between all these structures, which is the likely cause of any warning on its trajectory's energy.", "known_errors": ["Against 15 barriers of small molecules on Ru, Rh, Ir and NiAl, derived from measurements (three are those of functionals that match molecular beams, one of them RPBE), the mean absolute error was 0.41 eV (46% of the mean size) in rev-vdW-DF2, 0.50 (55%) in r²SCAN+rVV10, 0.35 (39%) in optB88-vdW and 0.16 (18%) in RPBE. On average rev-vdW-DF2 put the 7 from the gas 0.56 eV (77%) too low, the 5 splittings on the surface 0.29 eV (31%) too low and the 3 recombinations 0.28 eV (22%) too high. In rev-vdW-DF2, 29 differences between them of over 0.2 eV (0.87 on average) were 58% off, and 86% had the right sign. So rev-vdW-DF2 missed our pass mark (0.2 eV and 25%, with differences under 50% off and 85% right in sign). RPBE met it. Trends between faces are barely tested. No measured case had a halogen, a precursor or a large ligand, or was on Mo or a silicide.", "A random 162 steps were searched again on PET-MAD alone, about three times as hard and from another seed. In rev-vdW-DF2 its top was over 0.1 eV lower (about 14% of a typical barrier) in 24, and that much higher in 11. Only 10 of the lower ones were converged saddles that lead to the products, and those were at most 0.5 eV lower.", "As a test of the program alone, VASP made r²SCAN+rVV10 single points on the same structures for 1099 steps of smaller fragments without spin. Its barriers differed from our DFT code's by a mean 0.004 eV (0.6% of their mean size), and by at most 0.03."], "outcome": "The top is a saddle that was converged on DFT's forces, with a negative curvature along its mode. DFT relaxations from its two sides gave the structures before and after it. Those could stop at 0.05 eV/Å, so either may be a shelf and no true minimum.", "top_above_the_reactants_eV": {"rev-vdW-DF2": 0.33, "r²SCAN+rVV10": 0.32, "optB88-vdW": 0.32, "RPBE": 0.3, "range": "0.03 eV, 9% of their mean size (0.01 eV without RPBE)"}, "reaction_energy_eV": {"rev-vdW-DF2": -1.52, "r²SCAN+rVV10": -1.68, "optB88-vdW": -1.51, "RPBE": -1.55, "range": "0.17 eV, 11% of their mean size (0.17 eV without RPBE)", "signs": "agree"}, "rates": {"about": "By transition-state theory, at kT/h over the highest in free energy of the top and the two sides, with no tunnelling, diffusion or count of equivalent paths. Where two fragments meet, a constant is per site, and is to be multiplied by both coverages. The adsorbate's atoms vibrate harmonically on a rigid slab, with imaginary modes and those under 50 cm⁻¹ raised to that, which understates the entropy of what is loosely bound.", "°C": [200, 300, 400], "forward": {"rev-vdW-DF2_zero_point_change_to_the_top_eV": -0.05, "rev-vdW-DF2_prefactor_over_the_top_at_300_°C_per_s": "9.4e+12", "log10_rate_constant_per_s": {"rev-vdW-DF2": [9.9, 10.5, 10.9], "r²SCAN+rVV10": [10.0, 10.6, 11.0], "optB88-vdW": [10.0, 10.6, 11.0], "RPBE": [10.3, 10.8, 11.2], "range": [0.4, 0.3, 0.3], "range_without_RPBE": [0.1, 0.1, 0.1]}}, "backward": {"rev-vdW-DF2_zero_point_change_to_the_top_eV": -0.01, "rev-vdW-DF2_prefactor_over_the_top_at_300_°C_per_s": "8.5e+12", "log10_rate_constant_per_s": {"rev-vdW-DF2": [-6.7, -3.3, -0.8], "r²SCAN+rVV10": [-8.4, -4.6, -2.0], "optB88-vdW": [-6.6, -3.1, -0.7], "RPBE": [-6.7, -3.3, -0.9], "range": [1.8, 1.5, 1.3], "range_without_RPBE": [1.8, 1.5, 1.3]}}}, "in_rev-vdW-DF2": {"apart": {"CHNC*": "C to 4 Ru; N to 2 Ru; C to 2 Ru", "CH*": "C to 4 Ru", "CN*": "C to 4 Ru; N to 2 Ru"}, "along_the_path": {"before": {"eV_against_the_top_on_the_structures_mesh": -0.34, "parting_N2–C3_Å": 1.42, "bonded": "C to 4 Ru; N to 2 Ru; C to 2 Ru"}, "top": {"eV_against_the_top_on_the_structures_mesh": 0.0, "parting_N2–C3_Å": 1.83, "bonded": "C to 4 Ru; N to 2 Ru; C to 3 Ru"}, "after": {"eV_against_the_top_on_the_structures_mesh": -0.8, "parting_N2–C3_Å": 2.63, "bonded": "C to 4 Ru; N to 2 Ru; C to 3 Ru"}}, "at_the_top": {"bonds_to_the_slab_Å": {"C1–Ru(s)": [2.01, 2.08, 2.34, 2.44], "N2–Ru(s)": [2.11, 2.33], "C3–Ru(s)": [1.98, 2.02, 2.49]}, "own_bonds_Å": {"C1–N2": 1.31, "N2–C3": 1.83, "C3–H4": 1.1}, "bader_charge_e": -1.05, "bader_charges_e": {"C1": 0.14, "N2": -0.96, "C3": -0.34, "H4": 0.11}, "work_function_eV": {"clean": 5.2, "with_it": 5.1}, "d_band_centre_of_the_bonded_atoms_when_clean_eV": -1.38, "largest_move_of_a_slab_atom_Å": 0.1, "wavenumbers_cm-1": "465i 212 261 354 390 417 421 616 669 888 1245 3036", "structure_Å": "C1 0.00 0.00 0.97; N2 1.19 0.25 1.46; C3 2.62 -0.89 1.39; H4 2.69 -1.21 2.43; Ru(s) 1.54 1.47 -0.21; Ru(s) 1.51 -1.30 -0.25; Ru(s) -1.17 1.46 0.06; Ru(s) -1.18 -1.34 0.06; Ru(s) 3.77 0.06 0.08; Ru(s) 3.71 -2.67 0.03"}}, "run_times": ["a search for a fragment's poses with the learned potential PET-MAD (60 atoms): 341 s on 16 vCPUs (Intel Xeon).", "a search for a step's saddles with the learned potential PET-MAD (60 atoms): 889 s on 16 vCPUs (Intel Xeon).", "rev-vdW-DF2 search for a saddle and its ends in our DFT code, with the learned potential PET-MAD choosing the steps (60 atoms): 741 s on 16 vCPUs (AMD EPYC).", "rev-vdW-DF2 relaxation of a slab in our DFT code (56 atoms): 27 s on 16 vCPUs (AMD EPYC).", "rev-vdW-DF2 single point on a slab in our DFT code, with a search for lower electronic states, 3 runs (56 to 60 atoms): 19 to 385 s each on 16 vCPUs (AMD EPYC, Intel Xeon).", "r²SCAN+rVV10 single point on a slab in our DFT code, with a search for lower electronic states, 2 runs (56 to 60 atoms): 110 to 134 s each on 16 vCPUs (AMD EPYC).", "optB88-vdW single point on a slab in our DFT code, with a search for lower electronic states, 2 runs (56 to 60 atoms): 45 to 76 s each on 16 vCPUs (AMD EPYC, Intel Xeon).", "RPBE single point on a slab in our DFT code, with a search for lower electronic states, 2 runs (56 to 60 atoms): 25 to 65 s each on 16 vCPUs (AMD EPYC, Intel Xeon).", "searches for saddles and their ends with a learned potential, and not DFT (60 atoms): 14 s on one shared H100.", "rev-vdW-DF2 force constants of an adsorbate by finite differences in our DFT code (60 atoms): 418 s on 16 vCPUs (Intel Xeon)."]}